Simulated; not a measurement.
{"step": "Co(tmeda)Cl2* → Co(CH3N(CH2)CH2CH2N(CH3)CH3)Cl2* + H*", "covered_by": "I*, 9 in the cell, or 6.1 a nm²", "abbreviations": {"tmeda": "tetramethylethylenediamine, C6H16N2"}, "face": "CoSi₂(111)", "about": "Part of a network of reactions for the thermal atomic layer deposition of CoSi2 on itself. The slab was cut from the crystal at rev-vdW-DF2's lattice (a = 5.349 Å), and is 10.7 Å thick, with its lowest 50% of atoms held and Si outermost. In rev-vdW-DF2 it had the lowest surface energy of 18 endings of 9 low-index faces that aren't polar, each in its smallest cell, at chemical potentials midway between those of the film's equilibria with its two neighbouring solids. In rev-vdW-DF2's tests of this slab with Cl, CO and an adatom, a finer k-mesh than the energies' moved an energy of adsorption by up to 0.02 eV (1.6%), a wider cell (where the site was the same) by 0.01 eV (1.2%), and more held layers by 0.09 eV (7.5%), where the percentages are of those energies' mean size.", "method": "Plane-wave PAW DFT in our DFT code. rev-vdW-DF2 made the structures and vibrations, from starts that learned potentials proposed, and r²SCAN+rVV10, optB88-vdW and RPBE are single points on those structures. optB88-vdW is close kin to rev-vdW-DF2, so their agreement shows little. RPBE has no dispersion, so it binds large fragments too weakly, to the slab and to each other. A star marks what is adsorbed. Energies are electronic, with no zero-point energy unless they say so. PET-MAD ran with D3 dispersion. The slab is Co48Si96, with its lowest 72 atoms held, in a cell of 1.49 nm² by 32.5 Å, with a dipole correction. Its k-mesh is 2×2 shifted for structures and 3×3 shifted for energies, which are extrapolated from a Gaussian smearing of 0.2 eV. Each energy had a search for lower electronic states. rev-vdW-DF2's also tested for a magnet, and the other methods have spin only where it found one. In a bond or a structure the slab's atoms are marked (s) and the layer's (l), and z is from the slab's highest atom under the layer alone. Atoms count as bonded within 1.22 times the sum of their covalent radii plus 0.1 Å, and hollows of different stacking aren't told apart. Wavenumbers are with the slab held still, so by the reduced mass the stretch of a bond to one of its atoms is too low, by up to about half where that atom is much the lighter. The layer is held still too, so the stretch of a heavy atom's bond to one of its light atoms can be several times too low. The layer's copies are spectators, and whatever the equation names is added to them. Every structure has that same count, which stay whole on the slab but are arranged anew, and its energy is taken against the layer alone, as its own search arranged it, which needn't be the lowest way. What is added can squeeze the spectators into the rest of a small cell, which can cost more than on a wide face at this coverage. Only a metal atom that is added, bare or in a complex, may bond to spectators, and not if one of its ligands is their like. Any other bond to one counts as another species, and so as another step. Whether such a layer would form, or last at a process's temperature, isn't tested here. Each reactant and product is at its lowest found, in a cell of its own with the whole layer. But Co(tmeda)Cl2* was sought by landing the free molecule, so a lower form may lie behind a barrier. A path may pass through such a form, and the values still count from the given one.", "the_layer_alone_in_rev-vdW-DF2": {"copies_by_their_bonds": {"I to 1 Co and 1 Si": 3, "I to 1 Si": 3, "I to 1 Co and 2 Si": 3}}, "search": "The learned potential PET-MAD began 18 scans and 40 guesses with the bonds half made, tried tops in 64 further arrangements of the spectators, and refined the lowest. A further search put DFT's top on the clean face among the spectators. DFT tried only the lowest few paths, and a lower one may exist. Moves between sites, of the spectators too, are taken to be faster than the step.", "known_errors": ["Against 15 barriers of small molecules on Ru, Rh, Ir and NiAl, derived from measurements (three are those of functionals that match molecular beams, one of them RPBE), the mean absolute error was 0.41 eV (46% of the mean size) in rev-vdW-DF2, 0.50 (55%) in r²SCAN+rVV10, 0.35 (39%) in optB88-vdW and 0.16 (18%) in RPBE. On average rev-vdW-DF2 put the 7 from the gas 0.56 eV (77%) too low, the 5 splittings on the surface 0.29 eV (31%) too low and the 3 recombinations 0.28 eV (22%) too high. In rev-vdW-DF2, 29 differences between them of over 0.2 eV (0.87 on average) were 58% off, and 86% had the right sign. So rev-vdW-DF2 missed our pass mark (0.2 eV and 25%, with differences under 50% off and 85% right in sign). RPBE met it. Trends between faces are barely tested. No measured case had a halogen, a precursor or a large ligand, or was on Mo or a silicide.", "In all 26 whole reactions that were checked against tabulated enthalpies (of metal halides, carbonyls and RuO₄), all four methods put the way from the gaseous precursor to the film too far uphill, by a mean 1.6 to 1.9 eV a molecule (47% to 57% of the mean size). Their spread doesn't show this error, and how it's shared among the steps is unknown.", "That check is of clean faces. Among spectators only two values were checked, water's binding among O on Ru and CO's barrier to burning among O on Rh (with 0.44 of a layer, against the measured 0.5), and the mean absolute error was 0.18 eV (20% of the mean size) in rev-vdW-DF2, 0.33 (37%) in r²SCAN+rVV10, 0.18 (21%) in optB88-vdW and 0.27 (30%) in RPBE. These are too few for a pass.", "A lower arrangement may exist. A fragment that is no step's reactant has seldom had such a start.", "Of 161 random states and tops on covered faces, a search twice as long from another seed found one lower by over 0.1 eV for 29 (18%), by 1.12 eV at most, and only a higher one for 25. It found one for 1 of the 2 that had none.", "In 14 random cases with no spin in the narrower cells, VASP's r²SCAN+rVV10 gave the saddles' heights over their two ends within 0.008 eV of this program's on average (1.0% of their mean size), and 0.04 eV at worst."], "outcome": "The top is a saddle that was converged on DFT's forces, with a negative curvature along its mode. DFT relaxations from its two sides gave the structures before and after it. Those could stop at 0.05 eV/Å, so either may be a shelf and no true minimum.", "top_above_the_reactants_eV": {"covered": {"rev-vdW-DF2": 0.91, "r²SCAN+rVV10": 0.62, "optB88-vdW": 1.36, "RPBE": 2.55, "range": "1.93 eV, 142% of their mean size (0.74 eV without RPBE)"}, "clean": {"rev-vdW-DF2": 1.27, "r²SCAN+rVV10": 1.2, "optB88-vdW": 1.31, "RPBE": 1.08}}, "top_above_the_free_molecule_eV": {"covered": {"rev-vdW-DF2": 0.54, "r²SCAN+rVV10": 0.54, "optB88-vdW": 0.8, "RPBE": 3.5, "range": "2.96 eV, 220% of their mean size (0.26 eV without RPBE)", "signs": "agree"}, "clean": {"rev-vdW-DF2": -1.09, "r²SCAN+rVV10": -1.1, "optB88-vdW": -1.04, "RPBE": 0.78}}, "rise_of_the_top_from_the_clean_face_eV": {"rev-vdW-DF2": 1.63, "r²SCAN+rVV10": 1.64, "optB88-vdW": 1.84, "RPBE": 2.72, "range": "1.09 eV, 56% of their mean size (0.21 eV without RPBE)", "signs": "agree"}, "entrance": "PET-MAD pressed the molecule through the layer onto the slab and lifted it off in several ways, and DFT relaxed only the highest point of the lowest one or two, with the height of its centre held and springs that keep its bonds from stretching far, which can raise it. A point whose layer then moved by over 0.8 Å is passed over, so the easiest way in may be lower. It lay 2.7 Å from the slab, and at 0.10 eV against the free molecule in rev-vdW-DF2. So no clear barrier over the gas was seen, but the potential may hide one further in.", "rates": {"about": "By transition-state theory, at kT/h over the highest in free energy of the top and the two sides, with no tunnelling, diffusion or count of equivalent paths. Where two fragments meet, a constant is per site, and is to be multiplied by both coverages. The adsorbate's atoms vibrate harmonically on a rigid slab, with imaginary modes and those under 50 cm⁻¹ raised to that, which understates the entropy of what is loosely bound. They leave out the layer's own vibrations and the entropy of its arrangements. The products apart have no energy here, so no rise to them is counted.", "°C": [200, 300, 400], "forward": {"rev-vdW-DF2_zero_point_change_to_the_top_eV": -0.21, "rev-vdW-DF2_prefactor_over_the_top_at_300_°C_per_s": "4.8e+12", "log10_rate_constant_per_s": {"rev-vdW-DF2": [5.1, 6.5, 7.5], "r²SCAN+rVV10": [8.2, 9.0, 9.6], "optB88-vdW": [0.3, 2.5, 4.1], "RPBE": [-12.4, -7.9, -4.8], "range": [20.6, 16.9, 14.4], "range_without_RPBE": [7.9, 6.5, 5.5]}}, "from_the_gas": {"about": "Of an ideal gas that is trapped at every collision, and then either leaves or takes this step, on 15 sites a nm². It assumes a free way to where the path begins, which may be a ready hole in the layer, so the real chance may be orders of magnitude lower.", "collisions_per_site_and_s_at_10_Pa": [5100.0, 4700.0, 4300.0], "log10_chance_per_collision_if_the_way_in_is_free": {"rev-vdW-DF2": [-11.1, -10.2, -9.5], "r²SCAN+rVV10": [-11.2, -10.2, -9.5], "optB88-vdW": [-13.9, -12.5, -11.4], "RPBE": [-42.6, -36.2, -31.6], "range": [31.5, 26.0, 22.1], "range_without_RPBE": [2.8, 2.3, 1.9]}}}, "in_rev-vdW-DF2": {"apart": {"Co(tmeda)Cl2*": "it lies clear of the slab"}, "along_the_path": {"before": {"eV_against_the_top_on_the_structures_mesh": -0.67, "parting_C22–H24_Å": 1.1, "bonded": "Co to 1 Si; Cl to 1 Si (×2)"}, "top": {"eV_against_the_top_on_the_structures_mesh": 0.0, "parting_C22–H24_Å": 1.5, "bonded": "Co to 1 Si; Cl to 1 Si (×2); Co to a spectator's I"}, "after": {"eV_against_the_top_on_the_structures_mesh": -0.09, "parting_C22–H24_Å": 1.99, "bonded": "Co to 1 Si; H to 1 Si; Cl to 1 Si (×2); Co to a spectator's I"}}, "at_the_top": {"bonds_to_the_slab_Å": {"Co1–Si(s)": [2.33], "Cl26–Si(s)": [2.28], "Cl27–Si(s)": [2.26]}, "own_bonds_Å": {"C2–N6": 1.46, "N6–C7": 1.46, "N6–C11": 1.45, "C11–C14": 1.53, "Co1–N17": 2.17, "C14–N17": 1.49, "N17–C18": 1.47, "Co1–C22": 2.0, "N17–C22": 1.43, "Co1–H24": 1.53, "Co1–Cl26": 2.29, "Co1–Cl27": 2.57}, "bader_charge_e": -0.78, "bader_charges_e": {"Co1": 0.51, "C2": 0.33, "N6": -0.95, "C7": 0.34, "C11": 0.36, "C14": 0.3, "N17": -0.98, "C18": 0.31, "C22": 0.21, "Cl26": -0.66, "Cl27": -0.69}, "work_function_eV": {"the_layer_alone": 4.74, "with_it": 3.54}, "moment_of_the_cell_μB": 1.32, "wavenumbers_cm-1": "645i 33 51 61 70 92 100 111 114 120 137 143 153 182 191 216 227 252 256 269 284 305 320 348 388 414 436 448 471 582 630 767 779 885 918 945 1010 1034 1037 1064 1072 1084 1111 1134 1160 1174 1224 1245 1255 1276 1286 1348 1369 1389 1394 1418 1424 1428 1430 1436 1442 1445 1447 1456 1464 1844 2785 2800 2814 2884 2905 2953 2965 2975 2984 3007 3011 3016 3035 3035 3056", "to_the_nearest_spectators_Å": ["Co1–I(l) 2.91", "H25–I(l) 2.91", "H23–I(l) 3.07"], "structure_Å": "Co1 0.00 0.00 2.10; C2 -1.55 2.66 5.08; H3 -1.17 3.60 4.67; H4 -2.35 2.90 5.83; H5 -2.00 2.10 4.26; N6 -0.46 1.91 5.68; C7 0.19 2.68 6.72; H8 1.05 2.12 7.13; H9 0.57 3.62 6.30; H10 -0.49 2.93 7.57; C11 -0.90 0.61 6.17; H12 -0.13 0.22 6.85; H13 -1.83 0.69 6.78; C14 -1.18 -0.41 5.07; H15 -2.03 -0.11 4.45; H16 -1.45 -1.37 5.57; N17 -0.03 -0.67 4.17; C18 1.23 -0.82 4.92; H19 1.08 -1.47 5.80; H20 1.99 -1.28 4.28; H21 1.59 0.17 5.25; C22 -0.25 -1.67 3.17; H23 0.50 -2.47 3.17; H24 -0.10 -1.47 1.69; H25 -1.28 -2.06 3.16; Cl26 0.14 2.28 2.17; Cl27 -2.55 0.32 2.12; Si(s) 0.47 -0.76 -0.05; Si(s) 0.50 2.95 0.02; Si(s) -2.71 1.03 -0.02; I(l) 2.91 -0.06 2.02; I(l) -3.41 -3.70 2.05; I(l) 3.02 -3.80 2.04"}}, "notes": ["Co(tmeda)Cl2* is bound differently on the clean face (Co to 1 Co and 2 Si; N to 1 Si; Cl to 1 Si (×2)), so the two faces' values are of unlike states.", "The two faces' tops are bound in unlike ways, so their difference includes a change of path.", "In RPBE the reactant lies above the free molecule at this structure, so barriers and rates from that state mean little there."], "doubts": ["Some of these results are doubtful; see the notes after them."], "notes_on_the_results": {"doubts": ["In rev-vdW-DF2 2 of 6 starts of Co(tmeda)Cl2* didn't stay as they were. The lowest of those became Co(tmeda)Cl* + Cl*, 0.20 eV above the given state, which may be short-lived.", "In rev-vdW-DF2 2 of 6 starts of Co(tmeda)Cl2* on the clean face didn't stay as they were. The lowest of those became Co(tmeda)Cl* + Cl*, 0.12 eV above the given state, which may be short-lived."]}, "run_times": ["a search for a fragment's layers with the learned potential PET-MAD (158 atoms): 3,680 s on 16 vCPUs (AMD EPYC).", "anneals by molecular dynamics, and relaxations with a learned potential, and not DFT (153 atoms): 101 s on one shared H100.", "relaxations with a learned potential, and not DFT (153 atoms): 2 s on one shared H100.", "rev-vdW-DF2 relaxation of a slab in our DFT code, 5 runs (153 atoms): 112 to 397 s each on 16 vCPUs (AMD EPYC, Intel Xeon).", "rev-vdW-DF2 single point on a slab in our DFT code, with a search for lower electronic states, 3 runs (153 atoms): 51 to 1,622 s each on 16 vCPUs (AMD EPYC, Intel Xeon).", "a search for a fragment's poses with the learned potential PET-MAD (171 atoms): 2,163 s on 16 vCPUs (Intel Xeon).", "a search for a step's saddles with the learned potential PET-MAD, 3 runs (171 to 180 atoms): 2,888 to 3,642 s each on 16 vCPUs (Intel Xeon).", "a search for a fragment's poses among spectators with the learned potential PET-MAD (180 atoms): 4,411 s on 16 vCPUs (AMD EPYC).", "rev-vdW-DF2 search for a saddle and its ends in our DFT code, with the learned potential PET-MAD choosing the steps, 3 runs (180 atoms): 2,368 to 2,598 s each on 16 vCPUs (AMD EPYC, Intel Xeon).", "r²SCAN+rVV10 single point on a slab in our DFT code, with a search for lower electronic states (153 atoms): 855 s on 16 vCPUs (Intel Xeon).", "optB88-vdW single point on a slab in our DFT code, with a search for lower electronic states (153 atoms): 143 s on 16 vCPUs (AMD EPYC).", "RPBE single point on a slab in our DFT code, with a search for lower electronic states (153 atoms): 178 s on 16 vCPUs (Intel Xeon).", "rev-vdW-DF2 single point on a slab in our DFT code, with a search for lower electronic states (180 atoms): 548 s on 32 vCPUs (AMD EPYC).", "r²SCAN+rVV10 single point on a slab in our DFT code, with a search for lower electronic states (180 atoms): 483 s on 32 vCPUs (AMD EPYC).", "optB88-vdW single point on a slab in our DFT code, with a search for lower electronic states (180 atoms): 517 s on 32 vCPUs (Intel Xeon).", "RPBE single point on a slab in our DFT code, with a search for lower electronic states (180 atoms): 498 s on 32 vCPUs (Intel Xeon).", "rev-vdW-DF2 force constants of an adsorbate by finite differences in our DFT code, 5 runs (180 atoms): 1,755 to 8,442 s each on 16 vCPUs (AMD EPYC, Intel Xeon)."]}